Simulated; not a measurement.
{"formula": "CsNa2AgCl4", "space_group": "Cmcm", "property": "electric field gradients and quadrupole couplings", "method": {"name": "r²SCAN+rVV10", "program": "dft", "known_error": "In our tests on 74 crystals, 83 quadrupole couplings of various elements lay typically 10% from the measured ones, and within 25% four times in five, though small ones can be far off."}, "notes": ["The gradients are for atoms at rest. Vzz is the tensor's principal value of largest size. A coupling is the size of eQVzz/h, for the isotope's tabulated quadrupole moment Q (Stone, IAEA, INDC(NDS)-0833, 2021). A site's number counts its element's sites in the structure's order.", "The remaining notes are on the crystal's structure and ground state.", "r²SCAN+rVV10 puts Cu's and Ag's filled d levels too high, so such a compound's gap is typically 1 to 2 eV too narrow, and can close."], "values": {"sites": {"Cs": {"Vzz_1e21_V_per_m2": 2.17, "asymmetry": 0.17, "isotope": "133Cs", "quadrupole_coupling_size_MHz": 0.18, "highest_NQR_line_MHz": 0.038}, "Na": {"Vzz_1e21_V_per_m2": 0.46, "asymmetry": 0.22, "isotope": "23Na", "quadrupole_coupling_size_MHz": 1.16, "highest_NQR_line_MHz": 0.582}, "Ag": {"Vzz_1e21_V_per_m2": -2.03, "asymmetry": 0.48}, "Cl1": {"Vzz_1e21_V_per_m2": 2.12, "asymmetry": 0.62, "Vzz_axis": "along a", "isotope": "35Cl", "quadrupole_coupling_size_MHz": 4.19, "highest_NQR_line_MHz": 2.22}, "Cl2": {"Vzz_1e21_V_per_m2": 5.18, "asymmetry": 0.75, "Vzz_axis": "along a", "isotope": "35Cl", "quadrupole_coupling_size_MHz": 10.2, "highest_NQR_line_MHz": 5.57}, "Cl3": {"Vzz_1e21_V_per_m2": 6.71, "asymmetry": 0.03, "Vzz_axis": "along its bonds to Ag and Na", "isotope": "35Cl", "quadrupole_coupling_size_MHz": 13.2, "highest_NQR_line_MHz": 6.62}}}, "structure": {"cell": {"a": 4.235, "b": 14.31, "c": 14.172}, "sites": [["Cs", "4c", 0, 0.1236, 0.25], ["Na", "8f", 0, 0.3756, 0.0486], ["Ag", "4c", 0, 0.8452, 0.25], ["Cl", "4a", 0, 0, 0], ["Cl", "4c", 0, 0.4428, 0.25], ["Cl", "8f", 0, 0.2533, 0.6024]], "relaxed_in": "r²SCAN+rVV10", "starting_structure": "a calculated one from the Alexandria database"}, "ground_state": {"method": "r²SCAN+rVV10", "program": "dft", "energy_above_hull_meV_per_atom": 51, "magnetic_order": "none"}, "notes_on_the_results": {"notes": ["By Löwdin's projections, Cl1's p orbital along the axis of Vzz holds 1.90 electrons, and the two across it 1.92 each on average; Cl2's p orbital along the axis of Vzz holds 1.81 electrons, and the two across it 1.88 each on average; Cl3's p orbital along the axis of Vzz holds 1.84 electrons, and the two across it 1.90 each on average. These counts move charge from anions to cations, so they compare only between sites with like neighbours, and to about 0.03 electron. In our tests an imbalance of under 0.2 electron followed the gradient poorly."]}, "run_times": {"this_property": ["r²SCAN+rVV10 single point with electric field gradients (16 atoms, 96 k-points): 17 s on 16 vCPUs (Intel Xeon).", "r²SCAN+rVV10 single point (16 atoms, 96 k-points): 26 s on 16 vCPUs (Intel Xeon).", "Together these used 11 vCPU-minutes."]}}